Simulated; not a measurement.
{"formula": "Y2Ni2Ga", "space_group": "Immm", "property": "relaxed structure and formation energy", "method": {"name": "r²SCAN", "program": "dft", "known_error": "On alloys and other crystals with few anions or none in our tests, it missed measured formation enthalpies by 0.05 eV per atom and volumes by 1.5% on average."}, "notes": ["A learned potential took the relaxation's first steps, and DFT finished it. No distortion of lower symmetry was looked for, except any that an order of spins or orbitals brings, so the crystal may be unstable against one.", "The hull is built from a list of measured and predicted phases of these elements, in the same method. Most of those were relaxed by a learned potential and then loosely by DFT, which in a few left the potential's cell as it was.", "In our tests the cohesive energies of 22 transition metals missed by 0.4 eV per atom on average, and a compound carries its elements' errors in proportion.", "The states at the Fermi level are averaged over about 0.1 eV."], "caution": "Some of these results are doubtful; see the notes after them.", "values": {"formation_energy_eV_per_atom": -0.554, "energy_above_hull_meV_per_atom": 0, "cohesive_energy_eV_per_atom": 4.63, "band_gap_eV": 0.0, "states_at_fermi_level_per_eV_per_atom": 0.57, "unenhanced_sommerfeld_coefficient_mJ_per_K2_per_mol_of_atoms": 1.35, "density_g_per_cm3": 6.6, "volume_Å3_per_atom": 18.35, "magnetic_order": "none", "dimensions_of_bonding": 3, "is_polar": false, "nearest_neighbours_Å": {"Ni–Ni": 2.48, "Ni–Ga": 2.53, "Y–Ni": 2.85}, "neighbours": {"Y": "6 Ni (2 at 2.85 and 4 at 2.94 Å), 4 Ga (2 at 3.14 and 2 at 3.23 Å) and 5 Y (1 at 3.33 and 4 at 3.48 Å)", "Ni": "2 Ni at 2.48 and 2.85 Å, 2 Ga at 2.53 Å and 6 Y (2 at 2.85 and 4 at 2.94 Å)", "Ga": "4 Ni at 2.53 Å and 8 Y (4 at 3.14 and 4 at 3.23 Å) [icosahedron]"}, "lowest_mixture_of_other_formulas": [{"formula": "YNiGa", "space_group": "Pnma", "share_of_atoms": 0.6, "formation_energy_eV_per_atom": -0.658, "structure_is_from": "the Materials Project"}, {"formula": "YNi", "space_group": "Pnma", "share_of_atoms": 0.4, "formation_energy_eV_per_atom": -0.374, "structure_is_from": "the Materials Project"}], "energy_above_that_mixture_meV_per_atom": -10}, "structure": {"cell": {"a": 4.169, "b": 5.328, "c": 8.263}, "sites": [["Y", "4i", 0, 0, 0.2983], ["Ni", "4g", 0, 0.2675, 0], ["Ga", "2b", 0, 0.5, 0.5]], "relaxed_in": "r²SCAN", "before_relaxation": {"source": "a calculated one from the Materials Project", "space_group": "Immm", "cell": {"a": 4.171, "b": 5.331, "c": 8.249}, "sites": [["Y", "4i", 0, 0, 0.2979], ["Ni", "4g", 0, 0.2676, 0], ["Ga", "2b", 0, 0.5, 0.5]]}}, "notes_on_the_results": {"notes": ["The formation energy is relative to hcp Y (ferromagnetic in r²SCAN, unlike the real metal; the moments lower it by about 40 meV per atom), ferromagnetic fcc Ni and α-Ga.", "Learned potentials relaxed some other structures of this formula and put them higher, and DFT didn't calculate them, so one may still be lower. The nearest is in space group Cmmm, and is estimated to lie about 35 meV per atom higher.", "The relaxed crystal is itself among the listed phases, one from the Materials Project, and the Materials Project or the COD lists a sample in its space group.", "No lower state came from starting with parallel or opposed spins."]}, "run_times": {"relaxation_and_ground_state": ["r²SCAN single point, 11 runs: from 7 s (5 atoms, 432 k-points, light settings) to 58 s (10 atoms, 216 k-points, spin-polarised, light settings) on 4 vCPUs, summing to 5.7 min.", "r²SCAN relaxation (5 atoms, 480 k-points, 6 steps): 36 s on 4 vCPUs (AMD EPYC).", "r²SCAN single point with band energies (5 atoms, 480 k-points, bands at 369 k-points): 19 s on 4 vCPUs (AMD EPYC).", "Together these used 27 vCPU-minutes."]}}